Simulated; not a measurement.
{"property": "binding of a point defect to a dislocation", "host": "Si", "host_structure": "diamond-cubic", "dislocation": "30° Shockley partial", "burgers_vector": "1/6⟨112⟩, 2.22 Å long", "line": "⟨110⟩", "glide_plane": "{111}", "form": "glide set, with its core atoms paired along the line", "defect": "interstitial Ag", "series": ["Interstitials at the 30° Shockley partial in Si, by defect", "Interstitial Ag at the dislocations of Si, by dislocation", "Interstitial Ag at the 30° Shockley partial in diamond-cubic elements, by host"], "definition": "The defect's energy in the perfect crystal less that at its best place found at the core, each over the same cell without it, so that a positive value means attraction. The defect is defined by the atoms added and removed, and may take any shape. The main value has the Fermi level at the middle of each method's own gap, and on each side the charge that HSE06 makes stable there, among those found. The cores' own bands keep their filling.", "cell": "A periodic cell of 576 atoms, 15.4 Å long along the line, has two straight dislocations of opposite sign, joined by a ribbon of intrinsic stacking fault. Each lies 18 Å from the nearest other, and the cell was strained to cancel its mean stress, except along the line. One dislocation takes the defect.", "method": "Plane-wave PAW DFT in our DFT code, at 0 K, with no vibrations or spin–orbit coupling. Every run has a cutoff of 330 eV (the middle of its fade, and below the program's default for many elements) and Gaussian smearing of 0.01 eV. r²SCAN relaxed the structures, at its own lattice. The values in HSE06 and a dielectric-dependent r²SCAN hybrid (8.5% exact exchange, which is 1/ε∞ in r²SCAN) are single points on those. Each supercell's energy follows our DFT code's search for lower electronic states, magnetic ones included. The reference is a perfect supercell of 576 atoms with the same length along the line. Forces are under 0.02 eV/Å, at the k-point (¼, ¼, ¼). Charged cells have Kumagai and Oba's correction, with r²SCAN's static permittivity (a mean of 11.7), and the two cells are aligned by the potential at the atoms farthest from the cores. A charge counts only where our own test finds its carriers bound to the defect, and not spread through the cell or along a core. A carrier that only a hybrid's own relaxation would trap is missed.", "search": "At the core the learned potential PET-MAD made 96 relaxations, from unlike hollows and other places and from random leaps. At each charge of the main search another learned potential relaxed 76 starts. In 80 more in all, the interstitial had changed places with a near atom. DFT relaxed 9 structures: the lowest of those, and at other charges its own lowest. The perfect crystal was searched likewise, with 3 in DFT.", "known_errors": "This kind of calculation missed its small check against measurements. In Si, r²SCAN binds neutral O 44% and neutral B 90% more strongly than measured, and neutral Au 53% more weakly, though measurements average over sites. A weaker check of sites, mostly against images of nitride alloys, passed with 9 of 10: in eight cases in GaN, AlN and diamond (four from one experiment) r²SCAN puts the solute on the observed side of the core, as its size alone would, and in GaN it picks the dislocation that gathers more Al, but not the one that gathers more Mg. Binding energies in other hosts, and the charge levels, are unchecked. In 15 repeats, a cell with 1.8 times the atoms changed r²SCAN's binding by 0.025 eV (3%) on average, and by up to 0.08 eV (20%) for a charged dopant in GaAs. In 5, a longer line changed it by 0.016 eV (1%) on average. In 29 random cases, two searches from different seeds, one twice as wide and neither with exchanges of atoms, gave main values within 0.05 eV in 25. For a vacancy and an interstitial in SiC they differed by 0.6 and 0.7 eV (19 and 66%). In 6 cases the energy at some charge differed by over 0.1 eV, so the other charges and the levels are less sure. On 67 bindings in 14 semiconductors, r²SCAN in VASP differed by 0.024 eV (2%) on average, and at most by 0.18 eV (43%), for Cu in InP. That leaves out five in which VASP ended in another spin state, and those in which it gave no value. In 58 tests of r²SCAN, PBEsol and RPBE on small cells, these settings gave forces within 0.5% of those at 600 eV with the default cores.", "charge": {"at_the_core": 1, "in_the_perfect_crystal": 1}, "binding_energy_eV": {"r²SCAN": 1.33, "HSE06": 1.33, "dielectric-dependent r²SCAN hybrid": 1.33}, "agreement": "All find attraction. They span 0.00 eV, or 0% of their mean size.", "by_charge": {"+1": {"r²SCAN at the core": "10 Si at 2.68–3.28 Å, 0.0 μB", "r²SCAN in the perfect crystal": "10 Si at 2.50–2.79 Å, 0.0 μB", "binding_eV": {"r²SCAN": 1.33, "HSE06": 1.33}}, "0": {"r²SCAN at the core": "11 Si at 2.64–3.30 Å, 1.0 μB", "r²SCAN in the perfect crystal": "leaves electrons in a band"}, "−1": {"r²SCAN at the core": "10 Si at 2.60–3.24 Å, 0.0 μB, but not stable while the clean core is neutral, so the core itself may hold these carriers", "r²SCAN in the perfect crystal": "not calculated"}, "−3": {"r²SCAN at the core": "leaves electrons in a band", "r²SCAN in the perfect crystal": "not calculated"}}, "charge_levels": {"about": "Transitions between the charges that count, in eV above the perfect crystal's valence edge, so with no shallow, hydrogen-like ones. HSE06 has only the charges that r²SCAN makes stable, or nearly so, in or near its gap, at the core or in the crystal. The core's are given only within the window in which the clean core stays neutral, as judged by the clean array's bands and by opening a bond to trap two carriers.", "r²SCAN": {"crystal's_gap": 0.77, "in_the_perfect_crystal": "none found", "window": [0.14, 0.73], "at_the_core": {"+1/0": 0.61}, "binding_eV_with_the_Fermi_level_at_the_window's_ends": [1.33, 1.45]}, "HSE06": {"crystal's_gap": 1.15, "in_the_perfect_crystal": "none found", "window": [0.16, 1.11], "at_the_core": {"+1/0": 0.93}, "binding_eV_with_the_Fermi_level_at_the_window's_ends": [1.33, 1.52]}}, "by_place": {"about": "r²SCAN's binding at each unlike place that it relaxed, with the charge +1 there and in the perfect crystal.", "columns": ["x from the core's middle (Å)", "y", "the clean site's volume (% over the crystal's)", "nearest atoms", "binding (eV)"], "rows": [[0.1, 0.9, 3.6, "10 Si at 2.68–3.28 Å", 1.33], [0.3, -1.5, 4.2, "9 Si at 2.50–3.04 Å", 0.59], [4.0, -1.4, 3.0, "11 Si at 2.53–3.14 Å", 0.36]]}, "structures_in_r²SCAN": {"about": "Of the main states. Atoms are given in Å from the guest, with z along the line, and at the core y normal to {111}. The crystal's nearest neighbours are 2.36 Å apart. An interstitial's clean site is the six nearest atoms of the clean cell. A Löwdin charge depends on its basis, and suits only a comparison of the two places.", "clean_core": {"period_ang": 7.7, "in_7.70_ang_of_line": {"rings_of_3_4_5_or_7_atoms": {"5": 3}, "atoms_without_their_four_usual_neighbours": {}}, "shortest_and_longest_bonds_ang": {"Si–Si": [2.31, 2.46]}, "least_and_greatest_bond_angle_deg": [90, 126]}, "at_the_core": {"ang_from_the_core's_middle": 0.9, "side": "the extra half-plane's (compressed)", "clean_site's_Voronoi_volume_percent_over_the_crystal's": 3.6, "electron's_potential_energy_at_the_clean_site_over_the_far_atoms'_eV": -0.04, "nearest_atoms": "10 Si at 2.68–3.28 Å", "host_atoms_that_moved_over_0.3_bonds": 0, "Lowdin_charge_e": 0.74, "moment_added_to_the_cell_muB": 0.0, "charge_correction_eV": 0.06, "atoms": ["Ag 0.00 0.00 0.00", "Si -0.02 -0.06 -2.67", "Si 1.84 -1.08 1.65", "Si -0.10 -0.06 2.70", "Si -1.98 -1.06 -1.61", "Si -0.03 2.21 -1.97", "Si 2.99 -0.25 -0.31", "Si -0.07 2.22 2.05", "Si -1.13 2.88 0.06", "Si -3.15 -0.25 0.34", "Si 2.03 -1.08 -2.34", "Si -2.17 -1.06 2.36", "Si 3.19 2.11 -0.16", "Si -3.32 2.10 0.24", "Si 1.63 -3.42 1.20", "Si -1.82 -3.39 -1.18", "Si 2.14 2.94 1.80", "Si 2.17 2.95 -2.08"]}, "in_the_perfect_crystal": {"nearest_atoms": "10 Si at 2.50–2.79 Å", "host_atoms_that_moved_over_0.3_bonds": 0, "Lowdin_charge_e": 0.88, "moment_added_to_the_cell_muB": 0.0, "charge_correction_eV": 0.06, "atoms": ["Ag 0.00 0.00 0.00", "Si 1.18 -0.84 -2.03", "Si 0.00 2.50 0.00", "Si -2.35 -0.83 0.00", "Si 1.18 -0.83 2.04", "Si 1.14 1.60 -1.96", "Si -1.13 -1.61 -1.96", "Si -2.27 1.60 0.00", "Si 1.14 1.60 1.97", "Si -1.13 -1.61 1.97", "Si 2.27 -1.61 0.00"]}}, "run_times": ["r²SCAN relaxation of the host alone in the dipole's cell, with a search for lower electronic states, in our DFT code (576 atoms): 293 s on 32 vCPUs (AMD EPYC).", "a search of a defect's sites and shapes, with the learned potential PET-MAD, 2 runs (576 atoms): 388 to 479 s each on 16 vCPUs (AMD EPYC).", "r²SCAN relaxation of the defect in the dipole's cell, with a search for lower electronic states, in our DFT code, 4 runs (577 atoms): 404 to 838 s each on 32 vCPUs (AMD EPYC).", "relaxations with a learned potential, and not DFT, 13 runs (577 atoms): 3 to 20 s each on one shared H100.", "r²SCAN relaxation of the defect in the dipole's cell, with a search for lower electronic states, in our DFT code, 5 runs (577 atoms): 33 to 54 s each on one H100.", "HSE06 single point of the defect in the dipole's cell, with a search for lower electronic states, in our DFT code, 2 runs (577 atoms): 51 to 62 s each on one H200.", "HSE06 single point of the host alone in the dipole's cell, with a search for lower electronic states, in our DFT code (576 atoms): 46 s on one H100.", "HSE06 single point of the defect in the dipole's cell, with a search for lower electronic states, in our DFT code (577 atoms): 67 s on one H100.", "r²SCAN relaxation of carriers that the clean core traps, in the dipole's cell, with a search for lower electronic states, in our DFT code, 2 runs (576 atoms): 335 to 360 s each on 32 vCPUs (AMD EPYC).", "dielectric-dependent r²SCAN hybrid single point of the defect in the dipole's cell, with a search for lower electronic states, in our DFT code (577 atoms): 63 s on one H200.", "dielectric-dependent r²SCAN hybrid single point of the host alone in the dipole's cell, with a search for lower electronic states, in our DFT code (576 atoms): 57 s on one H200.", "r²SCAN relaxation of the host alone in the perfect supercell, with a search for lower electronic states, in our DFT code (576 atoms): 321 s on 32 vCPUs (AMD EPYC).", "r²SCAN relaxation of the defect in the perfect supercell, with a search for lower electronic states, in our DFT code, 3 runs (577 atoms): 418 to 653 s each on 32 vCPUs (AMD EPYC).", "HSE06 single point of the defect in the perfect supercell, with a search for lower electronic states, in our DFT code (577 atoms): 51 s on one H200.", "HSE06 single point of the host alone in the perfect supercell, with a search for lower electronic states, in our DFT code (576 atoms): 47 s on one H100.", "dielectric-dependent r²SCAN hybrid single point of the defect in the perfect supercell, with a search for lower electronic states, in our DFT code (577 atoms): 65 s on one H200.", "dielectric-dependent r²SCAN hybrid single point of the host alone in the perfect supercell, with a search for lower electronic states, in our DFT code (576 atoms): 56 s on one H200."]}